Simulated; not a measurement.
{"formula": "Ta2Tc", "space_group": "I4/mmm", "property": "orbital make-up of the electronic states", "method": {"name": "r²SCAN, with Löwdin's projections of the states", "program": "our DFT code", "known_error": "In our tests on 61 crystals, our DFT code and VASP agreed within 0.05 eV on a centre and 1 point on a share nine times in ten, but another choice of orbitals often changes a share by 10 to 60% of itself, and typically moves a centre by 0.1 eV, or by 0.3 for an early metal's d and 0.7 for a metal's p."}, "notes": ["Our DFT code projects the states on free atoms' orbitals, made orthogonal by Löwdin's method, and our own script averages over energy, so counts and shares are approximate.", "A shell's centre is the mean energy of the middle 80% of its filled states, over all its element's atoms, and its marks are the means around their 10% and 90% points. Its count includes its share of the bonds, so a formally empty shell has one too.", "Energies are from the Fermi level, and states are counted down to −12 eV, or −17 for Ta 5d. A shell may have gaps between its marks, so its centre is a mean and needn't be a level. Weight in a distant band can pull a mark far out, and the centre too.", "Densities of states are of both spins, and are converged to about 5%, except beside narrow peaks and in dips. Those at the Fermi level are averaged over about 0.1 eV, so beside a steep edge they take in its tail.", "The rest of the states lies in shells that aren't named, such as most elements' outer s, or in no orbital, as between the atoms. Most metals' empty p shells aren't projected on, so their neighbours' counts and shares take in part of that weight.", "These states are calculated without spin–orbit coupling, which would split Ta 5d."], "structure": {"cell": {"a": 3.184, "c": 9.836}, "sites": [["Ta", "4e", 0, 0, 0.3406], ["Tc", "2a", 0, 0, 0]], "relaxed_in": "r²SCAN", "starting_structure": "a calculated one from the Alexandria database"}, "values": {"filled_shells": {"Ta 5d": {"electrons_per_atom": 3.9, "centre_eV": -2.49, "lower_mark_eV": -4.6, "upper_mark_eV": -0.8}, "Tc 4d": {"electrons_per_atom": 6.2, "centre_eV": -2.67, "lower_mark_eV": -4.5, "upper_mark_eV": -1.1}}, "states_at_the_fermi_level_per_eV_per_atom": 0.33, "mean_states_per_eV_per_atom_in_ranges_from_the_fermi_level": {"−1.5 to 0 eV": 0.89, "−0.3 to 0 eV": 0.38, "0 to 0.3 eV": 0.3, "0 to 1.5 eV": 0.51}, "shares_at_the_fermi_level_percent": {"Ta 5d": 60, "Tc 4d": 18, "the rest": 22}, "states_at_the_fermi_level_per_eV_per_atom_of_its_element": {"Ta 5d": 0.3, "Tc 4d": 0.18}}, "ground_state": {"method": "r²SCAN", "program": "our DFT code", "energy_above_hull_meV_per_atom": 0, "magnetic_order": "none"}, "notes_on_the_results": {"notes": ["Within 1.5 eV of the Fermi level the density of states, per eV and atom and averaged over about 0.1 eV, is highest (1.55) at the lower end of that range. Within 1.5 eV of the Fermi level it is lowest (0.29) at +0.20 eV."]}, "run_times": {"this_property": ["Our DFT code, r²SCAN single point with density of states (3 atoms, 12×12×12 k-mesh, 22×22×22 k-mesh for the density of states): 29 s on 4 vCPUs (Intel Xeon)."]}}